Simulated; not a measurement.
{"defect": "a vacancy of As", "place": "7.0 Å into the In₀.₅Ga₀.₅As from interface 2, the lower (110) face of In₀.₅Ga₀.₅As under Al₂O₃", "stack": "Al₂O₃ on In₀.₅Ga₀.₅As(110)", "series": ["the As vacancy in a stack of Al₂O₃ on In₀.₅Ga₀.₅As(110), by its depth at interface 2, the lower (110) face of In₀.₅Ga₀.₅As under Al₂O₃"], "model": "The clean cell has 262 atoms and is 11.8 × 12.5 Å in the plane. It repeats 18 Å of In₀.₅Ga₀.₅As and 12 Å of amorphous Al₂O₃, with no vacuum. The cell is a periodic stack of 18 Å of In₀.₅Ga₀.₅As(110), at its own r²SCAN lattice in the plane, and 12 Å of amorphous Al₂O₃, of about 3.2 g/cm³. The alloy is ordered, with In and Ga in alternate (110) planes, and Ga in the outer ones. The channel's two faces have 8 Ga–O, 4 As–Al, 2 Ga–H and 2 As–H bonds. The film has just enough oxygen to close every shell. The learned potentials NEP89 and PET-MAD melted the film and cooled it over about 110 ps, with restraints that kept the faces' chosen bonds, the layers and a small dipole, and kept it from crystallising. It was chosen from several such quenches for a clean gap and a weak field in the channel, in r²SCAN. r²SCAN made and undid 12 defects in it, to let it settle, and relaxed its atoms and its period. A real interface has many local structures, and this is only one model. Its faces' As was allowed to bond to the film's metal but not to O, which sets a large dipole. Six As and two Ga atoms there are threefold. In HSE06 the film's bands, and probably its defects' levels with them, lie 1.5 eV lower against the channel than on a cation-terminated (001) face, and the barrier for electrons is 1.2 eV in place of 2.8. Measured barriers are nearer the latter.", "method": "Plane-wave PAW DFT in our DFT code, with waves that fade out about a cutoff of 510 eV and end at 561, the one k-point (¼, ¼, ¼) and 0.01 eV of Gaussian smearing. The meta-GGA r²SCAN and the screened hybrid HSE06 each relaxed all the atoms, at a fixed lattice. The learned potential PET-MAD, which knows no charge, relaxed 72 starts near this site and proposed 22 forms. Rough neutral single points, and then the relaxed states' orbitals, suggested which charges could be stable with the Fermi level between about -0.2 and 1.1 eV on HSE06's scale below. No charge past ±4 was tried, nor past ±2 in a cell that differs from the clean one only by an O atom or an added H. r²SCAN relaxed the likeliest forms, and some that were built by rule, with the charge +3, +2, +1, 0, −1, −2, −3 or −4. In each charge that it held, it also relaxed any new form among the lowest two that another learned potential found from those forms and 32 or more distortions. That search had two rounds, whose starts and forms are counted together, repeats included. The second had more and other distortions, and handed up to twice as many forms to r²SCAN. HSE06 relaxed the lowest of them and further starts, with the charge +3, +2, +1, 0, −1, −2 or −3. Each charge's lowest state was then solved again, in every functional, with a free spin and a search for lower electronic states. A charge counts only if it stays at the defect. Its periodic images are removed by this study's own solution of Komsa and Pasquarello's model, with a Gaussian charge and a fitted dipole between layers of calculated permittivity, lined up at the far atoms. As a check, HSE06 relaxed each state again in a cell of twice the area, without that search. A layer's band edges are calculated apart, in the same functional on a k-mesh, and lined up by the potential at its inner atoms. They are the bulk material's, and lack a thin layer's confinement, though a monolayer's are those of the lone sheet. A crystal's have r²SCAN's shift from spin–orbit coupling, which nothing else has, and a glass's lie in the tails of its bands. No energy has vibrations or temperature.", "known_errors": "Against 10 measured levels of dangling bonds at Si and SiC under SiO₂, HSE06 was 0.58 eV off on average (28% of the gap). That failed our check, as it did no better between like cases than predicting no change. On Si its +1/0 levels were on average 0.31 eV too low (28%), and its 0/−1 levels 0.13 eV too high (12%). On SiC those of a C adatom over a second-layer C, which may not be the measured centre, were 2.01 eV too high (62%). Against 46 measured levels of main-group defects in bulk crystals, placed in the middle of such stacks' channels, HSE06 gave a value for 43, and was 0.13 eV off on average (7% of the gap). That missed our marks, but beat predicting no change between like cases. Against 24 measured levels of transition metals placed likewise, HSE06 was 0.18 eV off on average (13% of the gap). That passed our check. Against 9 measured levels in insulators, which are less surely assigned, HSE06 gave a value for 7, and was 0.54 eV off on average (8% of the insulator's calculated gap), mostly too low. That missed our marks, but beat predicting no change between like cases. Against 36 measured valence offsets at insulators, HSE06 was 0.73 eV off on average (36% of their size), mostly too low. That missed our marks, but beat predicting no change between like cases. HSE06's isotropic hyperfine couplings were a median of 22% from 9 measured ones. That missed our marks, but beat predicting no change between like cases. This stack's HSE06 barrier for holes from In₀.₅Ga₀.₅As into amorphous Al₂O₃, as a mean over its interfaces, is 1.04 eV (39%) over one laboratory's measurement. This stack's HSE06 barrier for electrons from the valence edge of In₀.₅Ga₀.₅As into amorphous Al₂O₃, as a mean over its interfaces, is 1.63 eV (48%) under the median of 2 laboratories' measurements. A 4×4 k-mesh moved r²SCAN's formation energies of seven defects by up to 0.03 eV (about 1%) in a stack on Si that is 12 Å wide, and a Si vacancy's by 0.18 eV (about 5%) in one of 11 Å. The search for forms had one round unless the method says two, and it can miss a lower one, above all in a glass. After one round, a harder search put some charge over 0.1 eV lower in r²SCAN in 18 of 70 random defects, by 0.55 eV on average (19% of those formation energies) and up to 1.3. After two, a third round did so in 8 of 50 others, by 0.47 eV on average (23% of those formation energies) and up to 1.0. A state with fewer than two unpaired electrons had our DFT code's light search for lower electronic states, and its standard one lowered none of 180 such states. In 139 defects, VASP's r²SCAN levels on the same structures differed by 0.02 eV on average (0.8% of the first layer's HSE06 gap).", "notes": ["In HSE06's charge −3 a neighbouring In has moved into the vacant site and left its own, which makes another defect. So a level between such a charge and another joins two different defects.", "In charge −2 the atoms ended in different forms in HSE06 and r²SCAN, so part of their difference is one of structure.", "In a cell of twice the area, charge −2 relaxed to other bonds, which is part of its change there.", "At a level outside the gap of In₀.₅Ga₀.₅As, one of the two charges would in time give its carrier to those bands. It stays at the defect here, since this thin cell's gap is wider or its own atoms hold it."], "conventions": "Edges, levels and orbitals count from each functional's own valence edge of In₀.₅Ga₀.₅As, where that layer comes nearest to the defect. A formation energy has the Fermi level there, and exchanges atoms with grey As. A solid element has its r²SCAN structure, with rVV10 for As, a dense k-mesh, and no spin unless it's Cr, Mn, Fe, Co or Ni. Atoms keep their numbers in the clean stack. The near atoms' places count from the defect's centre, with z across the layers. Each is at its periodic image nearest that, so a bond may cross the cell's edge. An IAO charge is an atom's charge in our DFT code's intrinsic atomic orbitals. A distortion includes any shift of whole layers against each other, which so small a cell can exaggerate.", "the_site_in_the_clean_stack_in_HSE06": {"atoms": [{"atom": "As47", "bonds_angstrom": ["Ga 2.471", "Ga 2.479", "In 2.620", "In 2.621"], "bond_angles_degrees": [105.1, 108.8, 109.9, 110.0, 110.2, 112.7], "iao_charge": -0.17}], "distances_between_its_neighbours_angstrom": [4.12, 4.14, 4.16, 4.17, 4.17, 4.18]}, "band_edges_eV": {"HSE06": {"In₀.₅Ga₀.₅As": {"valence": 0.0, "conduction": 0.52}, "amorphous Al₂O₃": {"valence": -3.35, "conduction": 2.09}}, "HISS": {"In₀.₅Ga₀.₅As": {"valence": 0.0, "conduction": 0.84}, "amorphous Al₂O₃": {"valence": -3.9, "conduction": 2.6}}, "TASK": {"In₀.₅Ga₀.₅As": {"valence": 0.0, "conduction": 0.83}, "amorphous Al₂O₃": {"valence": -2.94, "conduction": 3.18}}, "r²SCAN": {"In₀.₅Ga₀.₅As": {"valence": 0.0, "conduction": 0.19}, "amorphous Al₂O₃": {"valence": -2.71, "conduction": 1.67}}, "G₀W₀ from HSE06, in the bulk crystal, on HSE06's scale, with no like correction to the defect's levels": {"known_error": "G₀W₀'s edges aren't shown to be better than the hybrids'. It has no vertex terms or vibrations, its gap of Si is 1.41 eV, or 26% over the 1.12 measured at room temperature, and a start from r²SCAN made seven crystals' gaps 6 to 15% narrower.", "In₀.₅Ga₀.₅As": {"valence": -0.53, "conduction": 0.14}}}, "lowest held charges as the Fermi level rises through the gap of In₀.₅Ga₀.₅As": {"HSE06": ["+1"], "HISS": ["+1"], "TASK": ["+1", "−1"], "r²SCAN": ["+1"]}, "charge_transition_levels": [{"charges": "+3/+2", "eV": {"HSE06": -0.03, "HISS": 0.11, "TASK": -0.37, "r²SCAN": -0.3}, "against In₀.₅Ga₀.₅As": {"under the valence edge": ["HSE06", "TASK", "r²SCAN"], "in the gap": ["HISS"]}, "in_HSE06": {"both_charges_can_be_the_lowest": false, "mass_weighted_distortion_angstrom_root_u": 8.6, "from the edges of In₀.₅Ga₀.₅As, eV": {"over_valence": -0.03, "under_conduction": 0.55}, "from the edges of amorphous Al₂O₃, eV": {"over_valence": 3.32, "under_conduction": 2.12}, "at the fixed atoms of charge +3": {"vertical_level_eV": 0.49, "relaxation_energy_eV": 0.51}, "eV in a cell of twice the area": 0.0}}, {"charges": "+3/+1", "eV": {"HSE06": -0.27, "HISS": -0.12, "TASK": -0.6, "r²SCAN": -0.5}, "against In₀.₅Ga₀.₅As": {"under the valence edge": ["HSE06", "HISS", "TASK", "r²SCAN"]}, "in_HSE06": {"both_charges_can_be_the_lowest": true, "mass_weighted_distortion_angstrom_root_u": 17.1, "note": "The two charges differ in their bonds, so the distortion and any relaxation energy include that rebonding, which may have a barrier.", "from the edges of In₀.₅Ga₀.₅As, eV": {"over_valence": -0.27, "under_conduction": 0.79}, "from the edges of amorphous Al₂O₃, eV": {"over_valence": 3.08, "under_conduction": 2.36}, "eV in a cell of twice the area": -0.28}}, {"charges": "+2/+1", "eV": {"HSE06": -0.52, "HISS": -0.34, "TASK": -0.83, "r²SCAN": -0.71}, "against In₀.₅Ga₀.₅As": {"under the valence edge": ["HSE06", "HISS", "TASK", "r²SCAN"]}, "in_HSE06": {"both_charges_can_be_the_lowest": false, "mass_weighted_distortion_angstrom_root_u": 8.6, "note": "The two charges differ in their bonds, so the distortion and any relaxation energy include that rebonding, which may have a barrier.", "from the edges of In₀.₅Ga₀.₅As, eV": {"over_valence": -0.52, "under_conduction": 1.03}, "from the edges of amorphous Al₂O₃, eV": {"over_valence": 2.83, "under_conduction": 2.61}, "at the fixed atoms of charge +2": {"vertical_level_eV": 0.21, "relaxation_energy_eV": 0.72}, "eV in a cell of twice the area": -0.57}}, {"charges": "+1/0", "eV": {"HSE06": 0.78, "HISS": 0.98, "TASK": 0.63, "r²SCAN": 0.51}, "against In₀.₅Ga₀.₅As": {"over the conduction edge": ["HSE06", "HISS", "r²SCAN"], "in the gap": ["TASK"]}, "in_HSE06": {"both_charges_can_be_the_lowest": false, "mass_weighted_distortion_angstrom_root_u": 5.8, "from the edges of In₀.₅Ga₀.₅As, eV": {"over_valence": 0.78, "under_conduction": -0.26}, "from the edges of amorphous Al₂O₃, eV": {"over_valence": 4.13, "under_conduction": 1.31}, "at the fixed atoms of charge +1": {"vertical_level_eV": 1.22, "relaxation_energy_eV": 0.44}, "at the fixed atoms of charge 0": {"vertical_level_eV": 0.41, "relaxation_energy_eV": 0.37}, "eV in a cell of twice the area": 0.75}}, {"charges": "+1/−1", "eV": {"HSE06": 0.7, "HISS": 0.95, "TASK": 0.56, "r²SCAN": 0.46}, "against In₀.₅Ga₀.₅As": {"over the conduction edge": ["HSE06", "HISS", "r²SCAN"], "in the gap": ["TASK"]}, "in_HSE06": {"both_charges_can_be_the_lowest": true, "mass_weighted_distortion_angstrom_root_u": 17.9, "note": "The two charges differ in their bonds, so the distortion and any relaxation energy include that rebonding, which may have a barrier.", "from the edges of In₀.₅Ga₀.₅As, eV": {"over_valence": 0.7, "under_conduction": -0.18}, "from the edges of amorphous Al₂O₃, eV": {"over_valence": 4.05, "under_conduction": 1.39}, "eV in a cell of twice the area": 0.73}}, {"charges": "0/−1", "eV": {"HSE06": 0.63, "HISS": 0.92, "TASK": 0.49, "r²SCAN": 0.42}, "against In₀.₅Ga₀.₅As": {"over the conduction edge": ["HSE06", "HISS", "r²SCAN"], "in the gap": ["TASK"]}, "in_HSE06": {"both_charges_can_be_the_lowest": false, "mass_weighted_distortion_angstrom_root_u": 15.7, "note": "The two charges differ in their bonds, so the distortion and any relaxation energy include that rebonding, which may have a barrier.", "from the edges of In₀.₅Ga₀.₅As, eV": {"over_valence": 0.63, "under_conduction": -0.11}, "from the edges of amorphous Al₂O₃, eV": {"over_valence": 3.98, "under_conduction": 1.46}, "at the fixed atoms of charge 0": {"vertical_level_eV": 1.19, "relaxation_energy_eV": 0.56}, "at the fixed atoms of charge −1": {"vertical_level_eV": 0.07, "relaxation_energy_eV": 0.56}, "eV in a cell of twice the area": 0.72}}, {"charges": "−1/−2", "eV": {"HSE06": 1.2, "HISS": 1.42, "TASK": 1.22, "r²SCAN": 0.9}, "against In₀.₅Ga₀.₅As": {"over the conduction edge": ["HSE06", "HISS", "TASK", "r²SCAN"]}, "in_HSE06": {"both_charges_can_be_the_lowest": false, "mass_weighted_distortion_angstrom_root_u": 25.6, "note": "The two charges differ in their bonds, so the distortion and any relaxation energy include that rebonding, which may have a barrier.", "from the edges of In₀.₅Ga₀.₅As, eV": {"over_valence": 1.2, "under_conduction": -0.68}, "from the edges of amorphous Al₂O₃, eV": {"over_valence": 4.54, "under_conduction": 0.89}, "at the fixed atoms of charge −1": {"vertical_level_eV": 1.41, "relaxation_energy_eV": 0.21}, "at the fixed atoms of charge −2": {"vertical_level_eV": 0.94, "relaxation_energy_eV": 0.26}, "eV in a cell of twice the area": 1.13}}, {"charges": "−1/−3", "eV": {"HSE06": 1.08, "HISS": 1.25, "TASK": 1.09, "r²SCAN": 0.83}, "against In₀.₅Ga₀.₅As": {"over the conduction edge": ["HSE06", "HISS", "TASK", "r²SCAN"]}, "in_HSE06": {"both_charges_can_be_the_lowest": true, "note": "The two charges differ in their bonds, so the distortion and any relaxation energy include that rebonding, which may have a barrier.", "from the edges of In₀.₅Ga₀.₅As, eV": {"over_valence": 1.08, "under_conduction": -0.56}, "from the edges of amorphous Al₂O₃, eV": {"over_valence": 4.43, "under_conduction": 1.01}, "eV in a cell of twice the area": 1.13}}, {"charges": "−2/−3", "eV": {"HSE06": 0.97, "HISS": 1.07, "TASK": 0.96, "r²SCAN": 0.75}, "against In₀.₅Ga₀.₅As": {"over the conduction edge": ["HSE06", "HISS", "TASK", "r²SCAN"]}, "in_HSE06": {"both_charges_can_be_the_lowest": false, "mass_weighted_distortion_angstrom_root_u": 16.5, "note": "The two charges differ in their bonds, so the distortion and any relaxation energy include that rebonding, which may have a barrier.", "from the edges of In₀.₅Ga₀.₅As, eV": {"over_valence": 0.97, "under_conduction": -0.45}, "from the edges of amorphous Al₂O₃, eV": {"over_valence": 4.31, "under_conduction": 1.12}, "at the fixed atoms of charge −2": {"vertical_level_eV": 1.4, "relaxation_energy_eV": 0.44}, "at the fixed atoms of charge −3": {"vertical_level_eV": 0.73, "relaxation_energy_eV": 0.24}, "eV in a cell of twice the area": 1.14}}], "U = E(q+1) + E(q−1) − 2E(q), in eV, by q": {"+2": {"HSE06": -0.49, "HISS": -0.45, "TASK": -0.46, "r²SCAN": -0.41}, "+1": {"HSE06": 1.29, "HISS": 1.32, "TASK": 1.45, "r²SCAN": 1.22}, "0": {"HSE06": -0.15, "HISS": -0.06, "TASK": -0.14, "r²SCAN": -0.09}, "−1": {"HSE06": 0.57, "HISS": 0.5, "TASK": 0.73, "r²SCAN": 0.48}, "−2": {"HSE06": -0.23, "HISS": -0.35, "TASK": -0.26, "r²SCAN": -0.16}}, "charge_states": [{"charge": "+3", "formation_energy_eV": {"HSE06": 2.88, "HISS": 2.83, "r²SCAN": 3.54}, "in_HSE06": {"net_spin_moment_mu_B": 0, "atoms": [{"atom": "Ga36", "bonds_angstrom": {"As32": 2.41, "As22": 2.415, "As31": 2.439}, "bond_angles_degrees": [115.1, 119.5, 122.0], "iao_charge": 0.24, "iao_charge_in_the_clean_stack": 0.1}, {"atom": "Ga58", "bonds_angstrom": {"As70": 2.385, "As57": 2.418, "As60": 2.422}, "bond_angles_degrees": [116.5, 117.3, 122.2], "iao_charge": 0.24, "iao_charge_in_the_clean_stack": 0.1}, {"atom": "In40", "bonds_angstrom": {"As51": 2.557, "As25": 2.562, "As45": 2.575}, "bond_angles_degrees": [116.1, 119.4, 119.9], "iao_charge": 0.38, "iao_charge_in_the_clean_stack": 0.24}, {"atom": "In42", "bonds_angstrom": {"As26": 2.556, "As54": 2.557, "As44": 2.573}, "bond_angles_degrees": [115.4, 118.6, 120.8], "iao_charge": 0.39, "iao_charge_in_the_clean_stack": 0.24}], "distances_across_the_defect_angstrom": {"In40–In42": 5.0, "Ga36–In42": 5.06, "Ga58–In40": 5.1, "Ga36–In40": 5.1, "Ga58–In42": 5.11, "Ga36–Ga58": 5.12}, "largest_move_of_a_host_atom_angstrom": {"within 5 Å": 0.59, "beyond": 0.19}, "localised_orbitals": [{"eV": 0.47, "spin": "both", "filling": 0.0, "share_on_the_near_atoms": 0.71, "largest_shares": {"In40": 0.17, "In42": 0.16, "Ga36": 0.12, "Ga58": 0.08}}, {"eV": 1.16, "spin": "both", "filling": 0.0, "share_on_the_near_atoms": 0.48, "largest_shares": {"Ga36": 0.21, "In42": 0.06, "As32": 0.04, "As31": 0.04}}, {"eV": 1.4, "spin": "both", "filling": 0.0, "share_on_the_near_atoms": 0.51, "largest_shares": {"Ga58": 0.25, "In40": 0.06}}], "included_correction_for_periodic_images_eV": 0.51, "near_atoms_angstrom": {"Ga36": [-1.66, -0.04, -2.53], "Ga58": [-1.65, -0.02, 2.58], "In40": [1.98, 2.47, 0.0], "In42": [1.96, -2.53, -0.03], "As31": [-2.76, 2.08, -2.04], "As60": [-2.71, -2.14, 2.08], "As57": [-2.73, 2.1, 2.14], "As32": [-2.73, -2.16, -2.1], "As45": [-0.02, 4.09, 0.01], "As22": [0.12, -0.11, -4.16], "As44": [-0.02, -4.18, 0.01], "As70": [0.06, -0.02, 4.25], "As54": [3.24, -2.1, 2.15], "As51": [3.25, 2.04, 2.18], "As25": [3.27, 2.04, -2.17], "As26": [3.29, -2.13, -2.18], "Ga34": [-1.3, 4.13, -2.15]}}, "change of HSE06's formation energy in a cell of twice the area, eV": -0.03}, {"charge": "+2", "formation_energy_eV": {"HSE06": 2.85, "HISS": 2.94, "r²SCAN": 3.24}, "in_HSE06": {"net_spin_moment_mu_B": 1, "atoms": [{"atom": "Ga36", "bonds_angstrom": {"As32": 2.418, "As22": 2.42, "As31": 2.445}, "bond_angles_degrees": [114.5, 118.9, 120.6], "iao_charge": 0.21, "iao_charge_in_the_clean_stack": 0.1}, {"atom": "Ga58", "bonds_angstrom": {"As70": 2.392, "As57": 2.422, "As60": 2.426}, "bond_angles_degrees": [115.9, 116.7, 121.3], "iao_charge": 0.21, "iao_charge_in_the_clean_stack": 0.1}, {"atom": "In40", "bonds_angstrom": {"As51": 2.606, "As25": 2.607, "As45": 2.646}, "bond_angles_degrees": [108.4, 110.3, 111.3], "iao_charge": 0.21, "iao_charge_in_the_clean_stack": 0.24}, {"atom": "In42", "bonds_angstrom": {"As26": 2.594, "As54": 2.595, "As44": 2.631}, "bond_angles_degrees": [109.0, 110.8, 112.6], "iao_charge": 0.24, "iao_charge_in_the_clean_stack": 0.24}], "distances_across_the_defect_angstrom": {"In40–In42": 4.08, "Ga36–In40": 4.59, "Ga36–In42": 4.6, "Ga58–In40": 4.62, "Ga58–In42": 4.68, "Ga36–Ga58": 4.98}, "largest_move_of_a_host_atom_angstrom": {"within 5 Å": 0.52, "beyond": 0.15}, "hirshfeld_spins": {"In40": 0.26, "In42": 0.23, "Ga36": 0.05, "As25": 0.04}, "hyperfine_couplings_MHz": [{"atom": "In40", "isotope": "In-115", "isotropic": 640.3, "principal_values": [565.0, 569.0, 786.9]}, {"atom": "In42", "isotope": "In-115", "isotropic": 375.3, "principal_values": [311.0, 314.4, 500.6]}, {"atom": "As25", "isotope": "As-75", "isotropic": 16.7, "principal_values": [2.9, 4.5, 42.6]}, {"atom": "As51", "isotope": "As-75", "isotropic": 12.0, "principal_values": [-2.0, -0.4, 38.5]}], "localised_orbitals": [{"eV": -0.61, "spin": "up", "filling": 1.0, "share_on_the_near_atoms": 0.54, "largest_shares": {"In40": 0.16, "In42": 0.12, "As105": 0.06, "As51": 0.04}}, {"eV": 0.16, "spin": "down", "filling": 0.0, "share_on_the_near_atoms": 0.74, "largest_shares": {"In40": 0.21, "In42": 0.19, "Ga36": 0.07, "Ga58": 0.05}}, {"eV": 0.97, "spin": "up", "filling": 0.0, "share_on_the_near_atoms": 0.6, "largest_shares": {"In42": 0.15, "In40": 0.15, "Ga36": 0.05, "As45": 0.05}}, {"eV": 1.13, "spin": "down", "filling": 0.0, "share_on_the_near_atoms": 0.36, "largest_shares": {"Ga36": 0.09, "In40": 0.05, "Ga58": 0.04, "In42": 0.03}}], "included_correction_for_periodic_images_eV": 0.22, "near_atoms_angstrom": {"In40": [1.69, 1.99, 0.0], "In42": [1.72, -2.09, -0.03], "Ga36": [-1.6, -0.04, -2.46], "Ga58": [-1.61, -0.01, 2.52], "As31": [-2.75, 2.08, -2.03], "As60": [-2.71, -2.13, 2.07], "As45": [0.03, 4.04, 0.01], "As32": [-2.73, -2.15, -2.09], "As57": [-2.73, 2.1, 2.13], "As44": [0.04, -4.12, 0.01], "As22": [0.13, -0.1, -4.15], "As70": [0.05, -0.01, 4.24], "As51": [3.21, 2.04, 2.12], "As54": [3.2, -2.07, 2.1], "As25": [3.23, 2.03, -2.11], "As26": [3.25, -2.11, -2.13], "Ga34": [-1.3, 4.14, -2.09]}}, "change of HSE06's formation energy in a cell of twice the area, eV": 0.0}, {"charge": "+1", "formation_energy_eV": {"HSE06": 2.33, "HISS": 2.6, "r²SCAN": 2.53}, "in_HSE06": {"net_spin_moment_mu_B": 0, "atoms": [{"atom": "Ga36", "bonds_angstrom": {"As32": 2.42, "As22": 2.425, "As31": 2.448}, "bond_angles_degrees": [114.3, 118.7, 120.2], "iao_charge": 0.2, "iao_charge_in_the_clean_stack": 0.1}, {"atom": "Ga58", "bonds_angstrom": {"As70": 2.398, "As57": 2.424, "As60": 2.426}, "bond_angles_degrees": [115.9, 116.5, 121.2], "iao_charge": 0.21, "iao_charge_in_the_clean_stack": 0.1}, {"atom": "In40", "bonds_angstrom": {"As25": 2.674, "As51": 2.678, "As45": 2.772, "In42": 3.152}, "bond_angles_degrees": [98.5, 98.7, 99.7, 99.9, 100.6, 150.1], "iao_charge": 0.12, "iao_charge_in_the_clean_stack": 0.24}, {"atom": "In42", "bonds_angstrom": {"As26": 2.662, "As54": 2.662, "As44": 2.755, "In40": 3.152}, "bond_angles_degrees": [98.6, 98.9, 99.6, 100.0, 101.0, 149.6], "iao_charge": 0.13, "iao_charge_in_the_clean_stack": 0.24}], "distances_across_the_defect_angstrom": {"In40–In42": 3.15, "Ga36–In42": 4.22, "Ga36–In40": 4.22, "Ga58–In40": 4.28, "Ga58–In42": 4.33, "Ga36–Ga58": 4.94}, "new_bonds_angstrom": {"In40–In42": 3.15}, "largest_move_of_a_host_atom_angstrom": {"within 5 Å": 0.55, "beyond": 0.07}, "localised_orbitals": [{"eV": 1.17, "spin": "both", "filling": 0.0, "share_on_the_near_atoms": 0.52, "largest_shares": {"In40": 0.11, "In42": 0.1, "Ga36": 0.07, "As44": 0.04}}, {"eV": 1.27, "spin": "both", "filling": 0.0, "share_on_the_near_atoms": 0.58, "largest_shares": {"Ga36": 0.2, "In42": 0.09, "In40": 0.06, "As31": 0.04}}, {"eV": 1.38, "spin": "both", "filling": 0.0, "share_on_the_near_atoms": 0.37, "largest_shares": {"Ga58": 0.12, "Ga8": 0.05, "Ga36": 0.04, "Ga10": 0.03}}], "included_correction_for_periodic_images_eV": 0.06, "near_atoms_angstrom": {"In40": [1.49, 1.54, -0.01], "In42": [1.5, -1.61, -0.04], "Ga36": [-1.59, -0.03, -2.43], "Ga58": [-1.61, -0.01, 2.51], "As45": [0.1, 3.94, 0.01], "As44": [0.12, -3.99, 0.02], "As31": [-2.76, 2.08, -2.01], "As60": [-2.72, -2.12, 2.07], "As32": [-2.73, -2.14, -2.09], "As57": [-2.74, 2.1, 2.13], "As22": [0.13, -0.09, -4.14], "As70": [0.05, -0.01, 4.23], "As51": [3.15, 2.03, 2.03], "As54": [3.15, -2.06, 2.01], "As25": [3.18, 2.02, -2.03], "As26": [3.19, -2.1, -2.04], "Ga34": [-1.29, 4.14, -2.04]}}, "change of HSE06's formation energy in a cell of twice the area, eV": -0.06}, {"charge": "0", "formation_energy_eV": {"HSE06": 3.11, "HISS": 3.58, "r²SCAN": 3.04}, "in_HSE06": {"net_spin_moment_mu_B": 1, "atoms": [{"atom": "Ga36", "bonds_angstrom": {"As32": 2.505, "As22": 2.506, "As31": 2.558}, "bond_angles_degrees": [105.2, 107.3, 109.0], "iao_charge": -0.03, "iao_charge_in_the_clean_stack": 0.1}, {"atom": "Ga58", "bonds_angstrom": {"As70": 2.407, "As57": 2.423, "As60": 2.427}, "bond_angles_degrees": [115.8, 116.5, 121.4], "iao_charge": 0.22, "iao_charge_in_the_clean_stack": 0.1}, {"atom": "In40", "bonds_angstrom": {"As25": 2.669, "As51": 2.678, "As45": 2.77, "In42": 3.106}, "bond_angles_degrees": [99.4, 99.5, 100.0, 100.4, 102.3, 147.4], "iao_charge": 0.14, "iao_charge_in_the_clean_stack": 0.24}, {"atom": "In42", "bonds_angstrom": {"As26": 2.672, "As54": 2.706, "As44": 2.779, "In40": 3.106}, "bond_angles_degrees": [96.0, 96.6, 98.7, 98.9, 102.1, 152.7], "iao_charge": 0.14, "iao_charge_in_the_clean_stack": 0.24}], "distances_across_the_defect_angstrom": {"In40–In42": 3.11, "Ga36–In42": 3.58, "Ga36–In40": 3.79, "Ga58–In42": 4.28, "Ga58–In40": 4.31, "Ga36–Ga58": 4.49}, "new_bonds_angstrom": {"In40–In42": 3.11}, "largest_move_of_a_host_atom_angstrom": {"within 5 Å": 0.6, "beyond": 0.07}, "hirshfeld_spins": {"Ga36": 0.33, "As32": 0.08, "In40": 0.08, "As31": 0.06}, "hyperfine_couplings_MHz": [{"atom": "Ga36", "isotope": "Ga-69", "isotropic": 2135.4, "principal_values": [2074.1, 2075.9, 2256.2]}, {"atom": "In40", "isotope": "In-115", "isotropic": 874.8, "principal_values": [852.7, 863.0, 908.8]}, {"atom": "As31", "isotope": "As-75", "isotropic": 160.1, "principal_values": [143.0, 149.7, 187.5]}, {"atom": "As32", "isotope": "As-75", "isotropic": 132.0, "principal_values": [107.0, 110.8, 178.1]}], "localised_orbitals": [{"eV": 0.46, "spin": "up", "filling": 1.0, "share_on_the_near_atoms": 0.65, "largest_shares": {"Ga36": 0.25, "In40": 0.08, "As32": 0.07, "As31": 0.05}}, {"eV": 1.19, "spin": "down", "filling": 0.0, "share_on_the_near_atoms": 0.58, "largest_shares": {"Ga36": 0.2, "In40": 0.09, "As32": 0.05, "In42": 0.05}}, {"eV": 1.35, "spin": "up", "filling": 0.0, "share_on_the_near_atoms": 0.54, "largest_shares": {"In42": 0.15, "In40": 0.11, "As44": 0.06, "As45": 0.05}}, {"eV": 1.42, "spin": "down", "filling": 0.0, "share_on_the_near_atoms": 0.53, "largest_shares": {"In42": 0.13, "In40": 0.08, "Ga36": 0.07, "As45": 0.04}}], "included_correction_for_periodic_images_eV": -0.01, "near_atoms_angstrom": {"In42": [1.43, -1.52, -0.09], "In40": [1.52, 1.59, -0.01], "Ga36": [-1.25, -0.08, -1.99], "Ga58": [-1.62, 0.01, 2.48], "As31": [-2.71, 2.02, -2.03], "As44": [0.11, -3.96, 0.0], "As45": [0.08, 3.96, 0.01], "As60": [-2.73, -2.1, 2.04], "As32": [-2.73, -2.1, -2.13], "As57": [-2.75, 2.13, 2.11], "As22": [0.09, -0.1, -4.1], "As54": [3.12, -2.03, 1.96], "As70": [0.05, 0.01, 4.22], "As25": [3.17, 2.04, -2.06], "As51": [3.17, 2.06, 2.04], "As26": [3.16, -2.07, -2.06], "Ga34": [-1.35, 4.1, -2.02]}}, "change of HSE06's formation energy in a cell of twice the area, eV": -0.08, "higher_forms_without_the_electronic_search": {"r²SCAN": [{"eV_higher": 0.12, "net_spin_moment_mu_B": 1, "new_bonds_angstrom": {"In40–In42": 3.09}}]}}, {"charge": "−1", "formation_energy_eV": {"HSE06": 3.74, "HISS": 4.5, "r²SCAN": 3.46}, "in_HSE06": {"net_spin_moment_mu_B": 0, "atoms": [{"atom": "Ga36", "bonds_angstrom": {"As22": 2.488, "As32": 2.502, "As31": 2.707, "In42": 2.924}, "bond_angles_degrees": [100.7, 100.7, 101.1, 102.8, 107.7, 141.1], "iao_charge": -0.01, "iao_charge_in_the_clean_stack": 0.1}, {"atom": "Ga58", "bonds_angstrom": {"As70": 2.469, "As57": 2.505, "As60": 2.67, "In40": 2.939}, "bond_angles_degrees": [98.5, 101.8, 101.9, 103.9, 107.8, 140.4], "iao_charge": 0.01, "iao_charge_in_the_clean_stack": 0.1}, {"atom": "In40", "bonds_angstrom": {"As51": 2.678, "As45": 2.682, "As25": 2.893, "Ga58": 2.939}, "bond_angles_degrees": [88.6, 95.1, 100.2, 104.4, 106.2, 155.0], "iao_charge": 0.16, "iao_charge_in_the_clean_stack": 0.24}, {"atom": "In42", "bonds_angstrom": {"As26": 2.667, "As44": 2.67, "As54": 2.863, "Ga36": 2.924}, "bond_angles_degrees": [89.5, 94.9, 100.3, 105.5, 106.8, 153.6], "iao_charge": 0.17, "iao_charge_in_the_clean_stack": 0.24}], "distances_across_the_defect_angstrom": {"Ga36–In42": 2.92, "Ga58–In40": 2.94, "In40–In42": 3.51, "Ga36–In40": 3.78, "Ga58–In42": 3.84, "Ga36–Ga58": 4.01}, "new_bonds_angstrom": {"Ga36–In42": 2.92, "In40–Ga58": 2.94}, "largest_move_of_a_host_atom_angstrom": {"within 5 Å": 0.74, "beyond": 0.24}, "localised_orbitals": [{"eV": 0.12, "spin": "both", "filling": 1.0, "share_on_the_near_atoms": 0.63, "largest_shares": {"Ga36": 0.09, "Ga58": 0.08, "In40": 0.07, "In42": 0.06}}, {"eV": 1.4, "spin": "both", "filling": 0.0, "share_on_the_near_atoms": 0.48, "largest_shares": {"Ga58": 0.09, "In40": 0.09, "Ga36": 0.05, "In42": 0.04}}, {"eV": 1.62, "spin": "both", "filling": 0.0, "share_on_the_near_atoms": 0.51, "largest_shares": {"In42": 0.12, "Ga36": 0.09, "In40": 0.05, "As44": 0.04}}], "included_correction_for_periodic_images_eV": 0.04, "near_atoms_angstrom": {"In40": [1.11, 1.69, 0.41], "In42": [1.14, -1.72, -0.41], "Ga36": [-0.98, -0.41, -1.94], "Ga58": [-0.99, 0.39, 1.99], "As31": [-2.54, 1.81, -1.91], "As60": [-2.51, -1.81, 1.98], "As54": [2.96, -1.93, 1.79], "As25": [2.96, 1.93, -1.8], "As32": [-2.72, -2.2, -2.14], "As57": [-2.71, 2.2, 2.16], "As44": [0.02, -4.11, -0.02], "As45": [0.01, 4.11, 0.06], "As22": [0.13, -0.18, -4.16], "As70": [0.03, 0.11, 4.22], "As51": [3.15, 2.12, 2.08], "As26": [3.16, -2.14, -2.1], "Ga34": [-1.36, 4.01, -2.0]}}, "change of HSE06's formation energy in a cell of twice the area, eV": 0.01, "higher_forms_without_the_electronic_search": {"HSE06": [{"eV_higher": 0.15, "net_spin_moment_mu_B": 0, "new_bonds_angstrom": {"Ga36–In42": 2.81, "In40–In42": 3.0}}], "r²SCAN": [{"eV_higher": 0.06, "net_spin_moment_mu_B": 0, "new_bonds_angstrom": {"Ga36–In40": 2.95, "In42–Ga58": 2.97}}, {"eV_higher": 0.13, "net_spin_moment_mu_B": 0, "new_bonds_angstrom": {"Ga36–In42": 2.82, "In40–In42": 3.0}}, {"eV_higher": 0.17, "net_spin_moment_mu_B": 0, "new_bonds_angstrom": {"Ga36–In40": 2.86, "In40–Ga58": 2.85}, "broken_bonds_angstrom": {"As25–In40": 3.03}}, {"eV_higher": 0.24, "net_spin_moment_mu_B": 0, "new_bonds_angstrom": {"Ga36–In42": 2.86, "In42–Ga58": 2.86}}, {"eV_higher": 1.06, "net_spin_moment_mu_B": 0, "new_bonds_angstrom": {"Ga10–Ga36": 2.8, "In40–In42": 3.11}}]}}, {"charge": "−2", "formation_energy_eV": {"HSE06": 4.94, "HISS": 5.92, "r²SCAN": 4.37}, "in_HSE06": {"net_spin_moment_mu_B": 1, "atoms": [{"atom": "Ga36", "bonds_angstrom": {"As22": 2.55, "As31": 2.557, "As32": 2.656}, "bond_angles_degrees": [96.4, 101.4, 107.0], "iao_charge": -0.06, "iao_charge_in_the_clean_stack": 0.1}, {"atom": "Ga58", "bonds_angstrom": {"As70": 2.504, "As60": 2.505, "As57": 2.659, "In42": 2.885}, "bond_angles_degrees": [96.8, 102.8, 103.0, 104.7, 107.9, 138.9], "iao_charge": -0.02, "iao_charge_in_the_clean_stack": 0.1}, {"atom": "In40", "bonds_angstrom": {"As25": 2.677, "As45": 2.739, "As51": 2.845, "In42": 3.163}, "bond_angles_degrees": [90.4, 93.5, 94.1, 102.6, 112.0, 144.8], "iao_charge": 0.11, "iao_charge_in_the_clean_stack": 0.24}, {"atom": "In42", "bonds_angstrom": {"As54": 2.707, "As44": 2.754, "Ga58": 2.885, "As26": 2.913, "In40": 3.163}, "iao_charge": 0.14, "iao_charge_in_the_clean_stack": 0.24}, {"atom": "Ga8", "bonds_angstrom": {"As20": 2.4, "As7": 2.462, "As9": 2.471}, "bond_angles_degrees": [109.3, 120.2, 124.9], "iao_charge": 0.29, "iao_charge_in_the_clean_stack": 0.37}, {"atom": "O170", "bonds_angstrom": {"Al253": 1.699, "Al152": 1.741}, "bond_angles_degrees": [114.5], "iao_charge": -0.94, "iao_charge_in_the_clean_stack": -0.86}], "distances_across_the_defect_angstrom": {"Ga58–In42": 2.89, "Ga36–In40": 3.08, "In40–In42": 3.16, "Ga36–In42": 3.52, "Ga58–In40": 3.79, "Ga36–Ga58": 3.83}, "new_bonds_angstrom": {"In40–In42": 3.16, "In42–Ga58": 2.89}, "broken_bonds_angstrom": {"Ga8–O170": 2.99}, "largest_move_of_a_host_atom_angstrom": {"within 5 Å": 1.0, "beyond": 0.67}, "hirshfeld_spins": {"Ga36": 0.14, "In40": 0.13, "In42": 0.07, "As51": 0.05}, "hyperfine_couplings_MHz": [{"atom": "In40", "isotope": "In-115", "isotropic": 1967.8, "principal_values": [1925.0, 1947.7, 2030.5]}, {"atom": "Ga36", "isotope": "Ga-69", "isotropic": 1621.3, "principal_values": [1601.5, 1606.4, 1655.9]}, {"atom": "Ga58", "isotope": "Ga-69", "isotropic": 366.4, "principal_values": [358.0, 359.1, 382.1]}, {"atom": "As51", "isotope": "As-75", "isotropic": 280.6, "principal_values": [265.4, 270.6, 305.8]}], "localised_orbitals": [{"eV": 0.32, "spin": "up", "filling": 1.0, "share_on_the_near_atoms": 0.63, "largest_shares": {"Ga58": 0.1, "Ga36": 0.09, "In42": 0.06, "In40": 0.05}}, {"eV": 0.42, "spin": "down", "filling": 1.0, "share_on_the_near_atoms": 0.65, "largest_shares": {"Ga58": 0.1, "Ga36": 0.1, "In40": 0.07, "In42": 0.06}}, {"eV": 1.0, "spin": "up", "filling": 1.0, "share_on_the_near_atoms": 0.61, "largest_shares": {"In40": 0.12, "Ga36": 0.12, "In42": 0.06, "As51": 0.05}}, {"eV": 1.43, "spin": "down", "filling": 0.0, "share_on_the_near_atoms": 0.53, "largest_shares": {"Ga36": 0.11, "In40": 0.1, "In42": 0.05, "Ga58": 0.04}}, {"eV": 1.72, "spin": "up", "filling": 0.0, "share_on_the_near_atoms": 0.44, "largest_shares": {"In42": 0.11, "Ga58": 0.07, "In40": 0.05, "As45": 0.04}}], "included_correction_for_periodic_images_eV": 0.12, "near_atoms_angstrom": {"In42": [1.04, -1.4, 0.35], "In40": [1.22, 1.69, -0.31], "Ga36": [-1.09, 0.35, -1.84], "Ga58": [-1.1, -0.29, 1.94], "As32": [-2.65, -1.79, -2.05], "As57": [-2.6, 1.9, 2.03], "As26": [2.92, -1.87, -1.83], "As44": [0.0, -3.94, 0.04], "As60": [-2.8, -2.13, 2.09], "As51": [3.0, 2.07, 1.88], "As22": [0.04, 0.11, -4.11], "As45": [0.0, 4.12, 0.0], "As31": [-2.8, 2.24, -2.06], "As54": [3.07, -2.0, 2.03], "As70": [-0.04, -0.03, 4.19], "As25": [3.11, 2.21, -2.14], "Ga34": [-1.46, 4.32, -1.97], "As20": [0.06, 4.36, -4.0], "As9": [-2.65, 2.16, -5.89], "Ga8": [-1.65, 4.41, -5.68], "O170": [0.0, 2.97, -7.71], "Al152": [-0.05, 1.38, -8.41], "As7": [-2.8, -5.94, -6.22], "Al253": [0.27, 4.22, -8.82]}}, "change of HSE06's formation energy in a cell of twice the area, eV": -0.06, "higher_forms_without_the_electronic_search": {"r²SCAN": [{"eV_higher": 0.04, "net_spin_moment_mu_B": 1, "new_bonds_angstrom": {"Ga36–In42": 2.91, "In40–In42": 3.14, "In40–Ga58": 3.02}}, {"eV_higher": 0.16, "net_spin_moment_mu_B": 1, "new_bonds_angstrom": {"In40–In42": 3.02}}, {"eV_higher": 0.29, "net_spin_moment_mu_B": 1, "new_bonds_angstrom": {"Ga36–In40": 2.86, "Ga36–In42": 2.86, "Ga36–Ga58": 2.52}, "broken_bonds_angstrom": {"As22–Ga36": 3.5, "As31–Ga36": 2.93, "As32–Ga36": 2.85}}, {"eV_higher": 0.91, "net_spin_moment_mu_B": 1, "new_bonds_angstrom": {"Ga10–Ga36": 2.5, "In40–In42": 3.07}, "broken_bonds_angstrom": {"Ga10–O121": 2.9}}]}}, {"charge": "−3", "formation_energy_eV": {"HSE06": 5.9, "HISS": 6.99, "r²SCAN": 5.11}, "in_HSE06": {"net_spin_moment_mu_B": 0, "atoms": [{"atom": "Ga36", "bonds_angstrom": {"As32": 2.501, "As22": 2.516, "As31": 2.6, "In42": 2.667}, "bond_angles_degrees": [105.0, 107.1, 107.2, 108.1, 109.5, 119.5], "iao_charge": -0.05, "iao_charge_in_the_clean_stack": 0.1}, {"atom": "Ga58", "bonds_angstrom": {"As70": 2.488, "As60": 2.499, "As57": 2.582, "In42": 2.658}, "bond_angles_degrees": [101.6, 105.2, 107.6, 109.9, 112.4, 119.9], "iao_charge": -0.04, "iao_charge_in_the_clean_stack": 0.1}, {"atom": "In40", "bonds_angstrom": {"As25": 2.644, "As51": 2.653, "As45": 2.734, "In42": 2.815}, "bond_angles_degrees": [103.3, 105.2, 105.4, 109.7, 112.3, 119.7], "iao_charge": 0.1, "iao_charge_in_the_clean_stack": 0.24}, {"atom": "In42", "bonds_angstrom": {"Ga58": 2.658, "Ga36": 2.667, "In40": 2.815}, "bond_angles_degrees": [94.8, 96.9, 100.1], "iao_charge": 0.0, "iao_charge_in_the_clean_stack": 0.24}, {"atom": "Ga8", "bonds_angstrom": {"As20": 2.398, "As7": 2.465, "As9": 2.47}, "bond_angles_degrees": [109.3, 119.8, 124.8], "iao_charge": 0.29, "iao_charge_in_the_clean_stack": 0.37}, {"atom": "O170", "bonds_angstrom": {"Al253": 1.699, "Al152": 1.741}, "bond_angles_degrees": [114.4], "iao_charge": -0.94, "iao_charge_in_the_clean_stack": -0.86}, {"atom": "As26", "bonds_angstrom": {"Ga30": 2.468, "Ga27": 2.496, "In15": 2.614}, "bond_angles_degrees": [99.8, 102.1, 104.7], "iao_charge": -0.21, "iao_charge_in_the_clean_stack": -0.17}, {"atom": "As44", "bonds_angstrom": {"Ga33": 2.475, "Ga59": 2.481, "In37": 2.682}, "bond_angles_degrees": [99.9, 100.4, 106.0], "iao_charge": -0.18, "iao_charge_in_the_clean_stack": -0.17}], "distances_across_the_defect_angstrom": {"Ga58–In42": 2.66, "Ga36–In42": 2.67, "In40–In42": 2.82, "Ga36–In40": 4.04, "Ga36–Ga58": 4.08, "Ga58–In40": 4.1}, "new_bonds_angstrom": {"Ga36–In42": 2.67, "In40–In42": 2.82, "In42–Ga58": 2.66}, "broken_bonds_angstrom": {"Ga8–O170": 2.94, "As26–In42": 3.39, "In42–As44": 3.09, "In42–As54": 3.36}, "largest_move_of_a_host_atom_angstrom": {"within 5 Å": 1.96, "beyond": 0.62}, "localised_orbitals": [{"eV": 0.6, "spin": "both", "filling": 1.0, "share_on_the_near_atoms": 0.62, "largest_shares": {"Ga36": 0.11, "In42": 0.11, "Ga58": 0.1, "As54": 0.06}}, {"eV": 0.78, "spin": "both", "filling": 1.0, "share_on_the_near_atoms": 0.69, "largest_shares": {"In40": 0.17, "In42": 0.13, "Ga58": 0.05, "As25": 0.05}}], "included_correction_for_periodic_images_eV": 0.34, "near_atoms_angstrom": {"In42": [0.36, -0.63, 0.02], "Ga36": [-1.28, -0.12, -2.02], "Ga58": [-1.26, -0.15, 2.06], "In40": [1.6, 1.9, -0.04], "As44": [0.05, -3.7, 0.02], "As54": [2.92, -1.93, 1.77], "As26": [2.91, -1.91, -1.82], "As31": [-2.72, 2.04, -2.0], "As57": [-2.68, 2.02, 2.1], "As60": [-2.84, -2.08, 2.11], "As32": [-2.86, -2.05, -2.19], "As22": [0.04, 0.0, -4.16], "As45": [0.06, 4.16, 0.04], "As70": [-0.05, 0.01, 4.22], "As51": [3.19, 2.17, 2.07], "As25": [3.17, 2.2, -2.14], "Ga33": [-1.38, -4.03, -1.97], "Ga59": [-1.4, -4.09, 1.99], "Ga34": [-1.42, 4.18, -1.94], "Ga30": [4.42, 0.02, -2.03], "In15": [1.79, -1.99, -4.18], "As20": [0.07, 4.3, -3.98], "In37": [1.44, -6.0, -0.03], "Ga27": [4.4, -3.91, -1.99], "As9": [-2.65, 2.11, -5.89], "Ga8": [-1.62, 4.35, -5.69], "O170": [0.0, 2.96, -7.7], "Al152": [-0.05, 1.36, -8.41], "As7": [-2.75, -5.99, -6.22], "Al253": [0.28, 4.21, -8.82]}}, "change of HSE06's formation energy in a cell of twice the area, eV": 0.11, "higher_forms_without_the_electronic_search": {"r²SCAN": [{"eV_higher": 0.1, "net_spin_moment_mu_B": 0, "new_bonds_angstrom": {"Ga36–In40": 2.65, "In40–In42": 2.84, "In40–Ga58": 2.65}, "broken_bonds_angstrom": {"As25–In40": 3.46, "In40–As45": 3.09, "In40–As51": 3.45}}, {"eV_higher": 0.24, "net_spin_moment_mu_B": 0, "new_bonds_angstrom": {"Ga36–In40": 2.56, "Ga36–In42": 2.55, "Ga36–Ga58": 2.41}, "broken_bonds_angstrom": {"As22–Ga36": 4.01, "As31–Ga36": 3.88, "As32–Ga36": 3.82}}]}}], "charges_tried_and_not_held": {"r²SCAN": {"−4": "an electron lay in the stack's own empty states, wholly or in part"}}, "agreement_of_the_functionals": {"formation_energies_of_one_sign": "7 of 7"}, "run_times": ["r²SCAN relaxation in our DFT code (262 atoms): 150 s on 16 vCPUs (AMD EPYC).", "search of the defect's forms with the learned potential PET-MAD, 2 runs (261 atoms): 332 to 400 s each on 16 vCPUs (AMD EPYC).", "r²SCAN single point with a search for lower states in our DFT code (262 atoms): 126 s on 32 vCPUs (AMD EPYC).", "r²SCAN rough single points on the proposed forms in our DFT code, 3 runs (261 atoms): 191 to 280 s each on 16 vCPUs (AMD EPYC 9755).", "r²SCAN relaxation in our DFT code, 65 runs (261 to 262 atoms): 14 to 65 s each on one H100.", "relaxations with a learned potential, and not DFT, 14 runs (261 atoms): 6 to 23 s each on one shared H100.", "r²SCAN single point with a search for lower states in our DFT code, 7 runs (261 atoms): 17 to 27 s each on one H100.", "HSE06 relaxation in our DFT code, 2 runs (262 to 524 atoms): 30 to 64 s each on one H200.", "HSE06 single point with a search for lower states in our DFT code (262 atoms): 59 s on one H200.", "HSE06 relaxation in our DFT code, 16 runs (261 to 523 atoms): 24 to 278 s each on one H100.", "HSE06 single point with a search for lower states in our DFT code, 17 runs (261 atoms): 54 to 69 s each on one H100.", "HISS single point with a search for lower states in our DFT code, 8 runs (261 to 262 atoms): 71 to 87 s each on one H100.", "TASK single point with a search for lower states in our DFT code, 7 runs (261 atoms): 16 to 29 s each on one H100.", "TASK single point with a search for lower states in our DFT code (262 atoms): 118 s on 32 vCPUs (AMD EPYC)."]}